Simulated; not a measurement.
{"formula": "Ni2PdF8", "space_group": "C2/m", "property": "altermagnetism and spin splitting", "method": {"name": "r²SCAN+U (U = 2.4 eV on Ni)", "program": "dft", "known_error": "Its classing of a given order agreed with a second analysis for all 137 antiferromagnets in our tests, so it is as sure as the calculated order and structure."}, "notes": ["These values belong to the calculated collinear order, which may well not be the real one, and another order would have others.", "In the calculated order, spins are opposed in all of the Ni–Ni pairs at 2.93 Å and in none at 3.06 Å. The real crystal's pattern can be another.", "The remaining notes are on the crystal's structure and ground state.", "In our tests on five chlorides and bromides, the gap in r²SCAN with a U was up to 1.5 eV too narrow. We have tested no fluoride, whose gap may be several eV too narrow.", "r²SCAN+U can choose the wrong magnetic order, or give one to a crystal that really has none."], "structure": {"cell": {"a": 9.162, "b": 6.687, "c": 4.16, "beta": 91.95}, "sites": [["Ni", "4i", 0.3825, 0, 0.2304], ["Pd", "2a", 0, 0, 0], ["F", "4i", 0.1711, 0, 0.2784], ["F", "4i", 0.402, 0, 0.7376], ["F", "8j", 0.1042, 0.2025, 0.7701]], "relaxed_in": "r²SCAN+U (U = 2.4 eV on Ni)", "starting_structure": "a calculated one from the Alexandria database"}, "values": {"is_altermagnet": false, "largest_spin_moment_within_a_sphere_μB": 1.72}, "ground_state": {"method": "r²SCAN+U", "program": "dft", "energy_above_hull_meV_per_atom": 69, "magnetic_order": "antiferromagnetic"}, "notes_on_the_results": {"notes": ["It isn't an altermagnet, since a translation takes one spin's atoms to the other's, which makes the two spins' bands the same at every k-point. None of the orders that were searched is one."]}}